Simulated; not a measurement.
{"property": "adsorption energy", "adsorbate": "SiH4", "adsorbate_name": "silane", "adsorbate_formula": "H4Si", "surface": "bare IrO₂(110)", "series": ["Adsorption of the hydrides of Si, P, S and Cl on bare IrO₂(110), changing the element", "Adsorption of the chlorosilanes on bare IrO₂(110), changing the number of Cl", "Adsorption of SiH4 on the bare (110) faces of rutile oxides, changing the metal"], "definition": "The energy of the slab with one adsorbate, less those of the relaxed clean slab and the free adsorbate, so that a negative one means binding. It has no zero-point, thermal or spin–orbit term.", "method": "Plane-wave PAW DFT in our DFT code, with a dipole correction and Gaussian smearing of 0.2 eV, extrapolated to none. r²SCAN+rVV10 relaxed the slabs at a cutoff of 570 eV with a shifted 2×2 mesh, and their energies are single points with a Γ-centred 3×3 mesh. rev-vdW-DF2, vdW-DF2 and RPBE each relaxed the lowest structure and its references again, with no search of its own (so a looser form may be lower in it) and with the slab scaled to its own lattice, at 510 eV (570 for vdW-DF2). VASP 6.6.1 repeated the main single points at 600 eV, from two starts of the spins and with a free moment. Its slabs had real-space projectors, and each of their starts began with a rough run in RPBE. The free adsorbate is in a box, at Γ with 0.01 eV of smearing. Our DFT code's cutoffs are the middle of a smooth edge, and its single points have its search for lower electronic states. The slab's runs have no spin.", "slab": "The slab was cut from the bulk crystal, with 3 trilayers. The lowest is held at the bulk's places. Its cell has 72 O and 36 Ir, and one adsorbate on one side, which is 0.83 per nm².", "search": "The learned potential PET-MAD with D3 and another learned potential proposed poses from 208 starts and 48 further moves. DFT took a few steps in 8 trials, and went on to relax 3. The search was for the whole molecule, and didn't look for its reactions, whose products may lie much lower. Starts were put in contact, so a barrier may lie between the gas and a structure here.", "known_errors": "Against 5 measured energies of small molecules on RuO₂, IrO₂ and TiN, r²SCAN+rVV10 failed our check. It missed them by 0.47 eV on average (41% of their mean), mostly binding too strongly. The other methods' errors in the energies were 31% in rev-vdW-DF2, 17% in vdW-DF2 and 36% in RPBE. None of those adsorbates had Si. Against the RPA on its own structures, on Cu, Ru, Mo and TiN, r²SCAN+rVV10 bound molecules more strongly by 0.42 eV on average (44%, in 38 cases), and atoms and radicals by 0.45 eV (12%, in 17). rev-vdW-DF2 did so by 21% and 13%. In 70 random cases, two searches that were at least as thorough as this one differed by over 0.05 eV in five (by up to 1.2 eV, or about 50%), and in a sixth only one of them found a minimum with the molecule whole. So a lower structure is missed in a few per cent or more. In 25 cases, 1.3 to 2 times the area moved the energy by 0.02 eV on average (1%), and 0.19 at most. On ten metallic faces two more held layers moved CO's and O's energies by 0.06 eV on average (2%), and by 0.13 at most.", "notes": ["This thin slab shears by about 0.2 Å across its rows, which a thick one may not."], "adsorption_energy_eV": {"r²SCAN+rVV10": -1.64, "rev-vdW-DF2": -1.43, "vdW-DF2": -1.0, "RPBE": -0.72, "r²SCAN+rVV10 in VASP": -1.63}, "agreement": "The 4 functionals agree on the sign. They span 0.92 eV, or 56% of r²SCAN+rVV10's value.", "lower_product_from_another_start": {"about": "So in r²SCAN+rVV10 the whole adsorbate is at best metastable. The barrier to this wasn't calculated and may be high, and other products may lie lower.", "binding": "It is split into SiH2 (bonded to the surface's Ir and O), H (bonded to the surface's O) and H (bonded to the surface's Ir). Within the adsorbate 2 Si–H bonds opened.", "energy_from_the_same_zero_eV": {"r²SCAN+rVV10": -4.95, "rev-vdW-DF2": -4.33, "vdW-DF2": -3.69, "RPBE": -3.53}}, "log10_of_the_desorption_rate_per_s": {"about": "Only an estimate, which takes the binding energy for the barrier. Its prefactor of 1e15 per second is assumed, and could be off by two or three powers of ten. Each 0.1 eV of error in the energy is about another, and r²SCAN+rVV10 mostly binds too strongly, so the true rate is probably higher, and may lie outside the range. A reaction may come first.", "150 °C": {"r²SCAN+rVV10": -5, "range_over_the_functionals": [-5, 6]}, "300 °C": {"r²SCAN+rVV10": 1, "range_over_the_functionals": [1, 9]}}, "in_r²SCAN+rVV10": {"geometry": {"about": "A bond here is a distance within 0.4 Å of the sum of two covalent radii, or 0.3 Å with H.", "binding": "1 of its H is bonded to 1 Ir of the surface; its Si is bonded to 1 Ir of the surface.", "bonds_to_the_surface": {"adsorbate H (which had bonds to 1 Si) to surface Ir (which had 5 O among its neighbours)": {"ang": [1.62], "bond_index_ICOBI": [0.43]}, "adsorbate Si (which had bonds to 4 H) to surface Ir (which had 5 O among its neighbours)": {"ang": [2.55], "bond_index_ICOBI": [0.42]}}, "height_of_its_lowest_Si_over_the_outermost_O_ang": 1.38, "its_most_changed_bonds_free_and_adsorbed_ang": {"Si–H": [[1.481, 1.706], [1.481, 1.49], [1.481, 1.473], [1.481, 1.473]]}, "largest_move_in_the_slab_but_for_H_ang": {"Ir": 0.17}, "shortest_distance_to_its_periodic_images_ang": 9.31}, "parts_of_the_energy_eV": {"straining_the_slab": 0.34, "straining_the_adsorbate": 0.91, "joining_the_two_in_those_shapes": -2.89}, "rVV10's_term_within_the_whole_eV": -0.27, "bader_charges_e": {"net_on_the_adsorbate's_atoms": 0.36, "at_its_closest_bonds_before_and_after": {"adsorbate H (which had bonds to 1 Si)": [-0.69, -0.37], "adsorbate Si (which had bonds to 4 H)": [2.77, 2.69], "surface Ir (which had 5 O among its neighbours)": [1.64, 1.37]}}, "dipole_of_the_free_adsorbate_debye": 0.0, "work_function_clean_and_covered_eV": [6.08, 5.78], "d_band_centre_of_the_clean_site_from_the_fermi_level_eV": {"Ir": -1.92}, "vibrations": {"about": "Harmonic and unscaled. The slab is fixed. Modes against the surface are rough, and those under 100 cm⁻¹ aren't listed.", "free_per_cm": [2243, 2243, 2242, 2233, 977, 977, 908, 907, 907], "adsorbed_per_cm": [2289, 2254, 2196, 1998, 1246, 976, 911, 849, 767, 564, 558, 276, 217, 119], "change_of_zero_point_energy_on_adsorption_eV": 0.1}, "structure": {"about": "In Å, from the slab's nearest atom, with z along the outward normal.", "cell_ang": [[11.395, 0.0, 0.0], [-4.374, 10.522, 0.0], [0.0, 0.0, 26.0]], "adsorbate": ["Si 0.35 0.53 2.47", "H -0.30 1.84 2.62", "H -0.40 -0.60 1.45", "H -0.27 -0.41 3.45", "H 1.82 0.44 2.62"], "nearest_atoms_of_the_slab": ["Ir 0.00 0.00 0.00", "O 0.67 -1.90 -0.12", "O -2.01 -0.11 -0.12", "O -1.73 -2.59 1.09", "O 1.75 2.63 1.09", "O 2.01 0.13 -0.05", "O -0.65 1.91 -0.05", "O 4.41 0.91 1.09", "O -0.85 4.42 1.09", "Ir 3.08 1.76 -0.08", "Ir 0.44 3.52 -0.08", "Ir -0.44 -3.50 -0.08", "Ir -3.07 -1.75 -0.08", "O 0.11 0.16 -2.04", "Ir 2.64 -1.75 -0.19", "Ir -2.63 1.77 -0.19", "O -1.74 -2.61 -1.30"]}}, "as_the_other_functionals_relaxed_it": {"rev-vdW-DF2": {"lattice_longer_by_percent": 0.6, "bond_from_its_H_to_Ir_ang": 1.64}, "vdW-DF2": {"lattice_longer_by_percent": 3.3, "binding": "1 of its H is bonded to 1 Ir of the surface.", "bond_from_its_H_to_Ir_ang": 1.75}, "RPBE": {"lattice_longer_by_percent": 1.7, "bond_from_its_H_to_Ir_ang": 1.63}}, "orbital_levels_from_the_vacuum_eV": {"about": "An empty level within 1.2 eV of the vacuum is left out.", "r²SCAN+rVV10": {"free_adsorbate": {"highest_filled": -8.83}}}, "runs_below": "They are those on the slab with its adsorbate, and any that ran out of memory. The references' had like inputs, and are left out with their warnings. The first steps were stopped after six on purpose, which our DFT code can call a failure.", "run_times": ["relaxations with a learned potential, and not DFT (113 atoms): 13 s on one shared H100.", "search for poses with the learned potential PET-MAD-S 1.6.0 and D3 (113 atoms): 1,038 s on 16 vCPUs (AMD EPYC).", "r²SCAN+rVV10 first steps from several poses in our DFT code, 4 runs (113 atoms): 223 to 939 s each on 8 vCPUs (AMD EPYC, Intel Xeon).", "r²SCAN+rVV10 relaxation in our DFT code, 3 runs (113 atoms): 150 to 701 s each on 8 vCPUs (AMD EPYC).", "r²SCAN+rVV10 forces at displaced structures, for vibrations, in our DFT code (113 atoms): 1,773 s on 8 vCPUs (AMD EPYC).", "run in our DFT code that needed more memory, 2 runs: 406 to 1,234 s each on 8 vCPUs (AMD EPYC, Intel Xeon).", "r²SCAN+rVV10 single point in our DFT code (113 atoms): 444 s on 16 vCPUs (AMD EPYC).", "r²SCAN+rVV10 single point in our DFT code (113 atoms): 378 s on 8 vCPUs (AMD EPYC).", "rev-vdW-DF2 relaxation in our DFT code, 2 runs (113 atoms): 159 to 226 s each on 8 vCPUs (AMD EPYC).", "rev-vdW-DF2 single point in our DFT code, 2 runs (113 atoms): 140 to 194 s each on 8 vCPUs (AMD EPYC).", "vdW-DF2 relaxation in our DFT code, 2 runs (113 atoms): 205 to 355 s each on 8 vCPUs (AMD EPYC).", "vdW-DF2 single point in our DFT code, 2 runs (113 atoms): 133 to 145 s each on 16 vCPUs (Intel Xeon).", "RPBE relaxation in our DFT code, 2 runs (113 atoms): 247 to 334 s each on 8 vCPUs (AMD EPYC, Intel Xeon).", "RPBE single point in our DFT code, 2 runs (113 atoms): 130 to 200 s each on 8 vCPUs (AMD EPYC)."]}